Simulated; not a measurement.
{"formula": "Pd2Cu5Au5", "space_group": "C2/m", "property": "optical response and colour of a metal", "method": {"name": "r²SCAN", "program": "dft", "known_error": "In our tests on 21 metals, its reflectance near 633 nm missed the measured one by 4 percentage points in the median, but by 19 to 28 in copper, TiN and AuAl₂, and in an earlier test by 38 in VN."}, "notes": ["The spectrum is that of independent particles, without local fields or spin–orbit coupling. The free electrons' damping isn't calculated, but taken as 0.1 eV. The transitions between bands are smeared by 0.1 eV, and their lifetimes, which would smooth peaks and dips, are left out.", "A reflectance is a flat surface's at normal incidence, and the colour is that of its mirror reflection in daylight. They and ε are means over polarisations. The film is free-standing and has that mean ε, and the sunlight is AM1.5G. The sphere is far smaller than the wavelength, and a value for a range is a mean over photon energy.", "r²SCAN puts the filled d bands of Cu and Au too high, so any transitions from them begin too low, in a true metal by some tenths of an eV.", "The lowest plasmon is taken as the first energy at which ε₁ rises through zero with an ε₂ under 2, or under 5 if that zero is sharp."], "structure": {"cell": {"a": 12.491, "b": 4.456, "c": 7.338, "beta": 120.39}, "sites": [["Pd", "4i", 0.1595, 0, 0.8052], ["Cu", "2a", 0, 0, 0], ["Cu", "4i", 0.0772, 0, 0.3959], ["Cu", "4i", 0.2368, 0, 0.2209], ["Au", "2d", 0, 0.5, 0.5], ["Au", "4i", 0.3207, 0, 0.6375], ["Au", "4i", 0.4133, 0, 0.0714]], "relaxed_in": "r²SCAN", "starting_structure": "a calculated one from the Alexandria database"}, "values": {"unscreened_plasma_energy_of_free_electrons_eV": 6.45, "least_unscreened_plasma_energy_over_polarisations_eV": 5.63, "polarisation_of_plasmon_and_onset": "in the direction in which the crystal conducts best", "lowest_plasmon_eV": null, "interband_onset_eV": null, "reflectance_percent": {"450 nm": 55, "550 nm": 62, "633 nm": 66, "650 nm": 67}, "permittivity_at_633_nm": {"ε1": -10, "ε2": 13}, "interband_ε2": {"0.5 eV": 81, "0.75 eV": 41, "1 eV": 19, "1.25 eV": 15, "1.5 eV": 14, "2 eV": 12, "3 eV": 8.1, "5 eV": 4.6}, "plasmonic_quality_−ε1/ε2_at_633_nm": 0.78, "colour_CIELAB": {"L*": 83, "a*": 1, "b*": 6, "C*": 6}, "sunlight_absorbed_by_an_opaque_piece_percent": 28, "daylight_through_a_10_nm_film_percent": 33, "width_of_hyperbolic_range_eV": 0.0, "absorption_of_a_small_sphere_in_water_um2_per_um3": {"400 to 700 nm": 24, "700 to 1350 nm": 4.1}, "mean_interband_ε2_from_800_to_2500_nm": 29}, "ground_state": {"method": "r²SCAN", "program": "dft", "energy_above_hull_meV_per_atom": 55, "magnetic_order": "none"}, "notes_on_the_results": {"notes": ["The free electrons' plasma energy is 6.45 eV (7.1 at 44° from c, 6.5 along b and 5.6 at 13° from a). The plasmon is given for light polarised in the direction in which the crystal conducts best. That polarisation's ε₁ first rises through zero at 5.81 eV, but with an ε₂ of 4.2 that is too damped to count as a plasmon. With such a loss a zero counts only if its width is under a fifth of its energy, and this one's width is more than that energy. That polarisation has no plasmon up to 24 eV.", "For light polarised in the direction in which the crystal conducts best, the ε₂ of the transitions between bands is already over 1 at 0.3 eV, the lowest energy that is looked at, so no onset is given.", "At 633 nm, depending on the polarisation, the reflectance runs from 65 to 69%, a contrast of 4 points.", "The absorption of a small sphere of it in water has no strong, clear peak between 0.5 and 5 eV, but rises to 82 μm² per μm³ by 5 eV. The sphere's plasmon needs ε₁ near −3.5 and a small ε₂.", "From 5.28 eV to 5.82 eV, ε₁ is negative for one polarisation and positive for another. But to count as hyperbolic it has to be larger in size than ε₂ in both, and no such range is 0.05 eV wide. Within that stretch it comes nearest at 5.44 eV, where ε is −0.19 + 4.5i at 47° from a and 0.18 + 4.3i along b."]}, "run_times": {"this_property": ["r²SCAN single point with independent-particle optics (12 atoms, 360 k-points, 180 bands, k·p interpolation between the k-points): 92 s on 16 vCPUs (Intel Xeon)."]}}